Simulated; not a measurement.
{"formula": "CsBSe2", "space_group": "C2/c", "property": "orbital make-up of the electronic states", "method": {"name": "r²SCAN+rVV10, with Löwdin's projections of the states", "program": "our DFT code", "known_error": "In our tests on 61 crystals, our DFT code and VASP agreed within 0.05 eV on a centre and 1 point on a share nine times in ten, but another choice of orbitals often changes a share by 10 to 60% of itself, and typically moves a centre by 0.1 eV, or by 0.3 for an early metal's d and 0.7 for a metal's p."}, "notes": ["Our DFT code projects the states on free atoms' orbitals, made orthogonal by Löwdin's method, and our own script averages over energy, so counts and shares are approximate.", "A shell's centre is the mean energy of the middle 80% of its filled states, over all its element's atoms, and its marks are the means around their 10% and 90% points. Its count includes its share of the bonds, so a formally empty shell has one too.", "Energies are from the valence-band top, and states are counted down to −17 eV. A shell may have gaps between its marks, so its centre is a mean and needn't be a level. Weight in a distant band can pull a mark far out, and the centre too.", "The shares of the highest filled and the lowest empty state are means over any states that are degenerate with them. Those within 0.3 eV can differ, since a flatter band nearby can outweigh that state.", "The empty d shell of Cs isn't projected on, so the other atoms' shares take in part of that weight.", "These states are calculated without spin–orbit coupling, which would split Cs 5p and Se 4p.", "The remaining notes are on the crystal's structure and ground state.", "The gap in r²SCAN+rVV10 is typically 20 to 30% too narrow, by our tests."], "caution": "Some of these results are doubtful; see the notes after them.", "values": {"filled_shells": {"Cs 5p": {"electrons_per_atom": 6.0, "centre_eV": -8.4, "lower_mark_eV": -8.6, "upper_mark_eV": -8.0}, "B 2p": {"electrons_per_atom": 2.3, "centre_eV": null, "lower_mark_eV": null, "upper_mark_eV": -1.7}, "Se 4p": {"electrons_per_atom": 4.5, "centre_eV": -2.35, "lower_mark_eV": -6.0, "upper_mark_eV": -0.4}}, "shares_within_0.3_eV_of_the_valence_band_top_percent": {"Se 4p": 97, "the rest": 2}, "shares_within_0.3_eV_of_the_conduction_band_bottom_percent": {"Se 4p": 25, "B 2p": 9, "the rest": 65}, "shares_of_the_highest_filled_state_percent": {"Se 4p": 99, "the rest": 1}, "shares_of_the_lowest_empty_state_percent": {"Se 4p": 22, "B 2p": 10, "the rest": 68}}, "structure": {"cell": {"a": 7.071, "b": 12.513, "c": 5.604, "beta": 113.02}, "sites": [["Cs", "4e", 0, 0.1416, 0.25], ["B", "4e", 0, 0.5006, 0.25], ["Se", "8f", 0.1558, 0.4079, 0.0783]], "relaxed_in": "r²SCAN+rVV10", "starting_structure": "a calculated one from the Open Quantum Materials Database"}, "ground_state": {"method": "r²SCAN+rVV10", "program": "our DFT code", "energy_above_hull_meV_per_atom": 21, "magnetic_order": "none"}, "notes_on_the_results": {"notes": ["Part of B 2p lies far down, among the s bands, which pull its lower mark down to −13.1 eV, and can pull its centre too, which comes out at −5.58 eV, so neither is given as a value.", "The highest energy at which Cs 5p holds most of the states is −8.13 eV, and the next band begins 0.45 eV above that.", "The rest of the states lies in shells that aren't named, such as most elements' outer s, or in no orbital, as between the atoms. At the conduction-band bottom it is so large that the named shells are a poor description. Most metals' empty p shells aren't projected on, so their neighbours' counts and shares take in part of that weight."]}, "run_times": {"this_property": ["Our DFT code, r²SCAN+rVV10 single point with density of states (8 atoms, 5×5×5 k-mesh, 1,100-point k-mesh for the density of states): 22 s on 16 vCPUs (Intel Xeon)."]}}